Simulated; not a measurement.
{"formula": "CoPdO2", "space_group": "R-3m", "property": "relaxed structure and ground state", "method": {"name": "r²SCAN0", "program": "dft", "in_general": "The crystal is relaxed with density functional theory in a plane-wave PAW code, using r²SCAN0, a hybrid of r²SCAN with a quarter of exact exchange, with spin. DFT starts from a learned potential's guess (PET-MAD or PET-OMat) where that lies near the starting structure, and from the starting structure too where the guess goes far. A few collinear magnetic orders are tried wherever a moment survives, and the relaxation keeps the starting symmetry unless such an order lowers it. All this is at 0 K, for perfectly ordered crystals, without zero-point energy, spin–orbit coupling, a Hubbard U or long-range dispersion forces. Here r²SCAN relaxes each crystal first and searches its magnetic orders. r²SCAN0 then relaxes it again on a coarser k-mesh, and its energy is corrected to the usual mesh by the change that r²SCAN shows between the two. In HSE06, where we tested it, that leaves an error of about 2 meV per atom in an insulator, and up to 20 in a metal. Where both functionals give a crystal no moments and a gap of over 0.15 eV, and r²SCAN shows that the coarser mesh displaces its structure, that is corrected in the same way.", "caveats": ["The hcp Co that was compared keeps the crystal's symmetry. In our tests in HSE06, a state of its d orbitals with lower symmetry lay up to 0.11 eV per atom below that, though still above fcc Co."]}, "notes": ["r²SCAN0 began from r²SCAN's result, and ran on a coarser k-mesh. Its energy is corrected to the usual mesh by the change that r²SCAN shows between the two, which in a metal leaves it uncertain by 5 to 20 meV per atom.", "The hcp Co that was compared keeps the crystal's symmetry. In our tests in HSE06, a state of its d orbitals with lower symmetry lay up to 0.11 eV per atom below that, though still above fcc Co."], "values": {"volume_Å3_per_atom": 10.04, "density_g_per_cm3": 8.16, "formation_energy_eV_per_atom": -1.196, "band_gap_eV": 0.0, "magnetic_order": "none"}, "structure": {"cell": {"a": 2.811, "c": 17.603}, "sites": [["Co", "3a", 0, 0, 0], ["Pd", "3b", 0, 0, 0.5], ["O", "6c", 0, 0, 0.3875]], "relaxed_in": "r²SCAN0", "starting_structure": "a calculated one from the Materials Project", "before_relaxation": {"space_group": "R-3m", "cell": {"a": 2.863, "c": 17.873}, "sites": [["Co", "3a", 0, 0, 0], ["Pd", "3b", 0, 0, 0.5], ["O", "6c", 0, 0, 0.3875]]}}, "notes_on_the_results": {"notes": ["Relaxed CoPdO₂: space group R-3m, 4 atoms in the primitive cell, 10.04 Å³ per atom, 8.16 g/cm³", "Neighbours: Co has 6 O at 1.88 Å [CoO₆ octahedron, angles 83 to 97°]. Pd has 2 O at 1.98 Å (180° apart) and 6 Pd at 2.81 Å. O has 3 Co at 1.88 Å and 1 Pd at 1.98 Å. The shortest Co–Co distance is 2.81 Å and Co–Pd 3.35 Å.", "Formation energy: −1.196 eV per atom, from hcp Co (space group P6_3/mmc, antiferromagnetic in the lowest state that our search found in r²SCAN0, unlike the real metal), fcc Pd (space group Fm-3m, ferromagnetic in the lowest state that our search found in r²SCAN0, unlike the real metal) and O₂ molecules.", "Magnetism: no moments. No lower state with moments came from a search in r²SCAN, or from a start with high spins in r²SCAN0.", "r²SCAN had relaxed the crystal to 10.23 Å³ per atom.", "Band gap (r²SCAN0): none, so it is a metal."]}, "run_times": {"this_calculation": ["r²SCAN single point, 15 runs: from 4 s (4 atoms, 400 k-points, spin-polarised, light settings) to 15 s (4 atoms, 5,776 k-points) on 4 vCPUs, summing to 2.2 min.", "r²SCAN relaxation, 7 runs (4 atoms): from 6 s (1,323 k-points, spin-polarised, 6 steps) to 56 s (6,125 k-points, spin-polarised, 7 steps) on 16 vCPUs, summing to 2.4 min.", "r²SCAN relaxation (4 atoms, 800 k-points, spin-polarised, 6 steps): 16 s on 4 vCPUs (Intel Xeon).", "r²SCAN0 single point, 4 runs (4 atoms, 675 k-points): from 43 s to 2.9 min (spin-polarised) on 16 vCPUs, summing to 6.5 min.", "PBEsol+U single point, 2 runs (4 atoms, 50 k-points, spin-polarised): 3 to 4 s each on 4 vCPUs (AMD EPYC).", "PBEsol+U search for the lowest filling of the orbitals (4 atoms, 50 k-points, spin-polarised, light settings): 3 s on 4 vCPUs (AMD EPYC).", "r²SCAN0 relaxation (4 atoms, 675 k-points, 5 steps): 6.6 min on 16 vCPUs (Intel Xeon).", "Together these used 4.3 vCPU-hours."]}}